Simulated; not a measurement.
{"material": "monolayer MoTe₂ on Ag(100)", "family": "contacts to monolayer semiconductors", "design": {"channel": "MoTe2", "contact": "Ag", "face": "(100)"}, "system": "monolayer MoTe₂ on Ag(100)", "channel": "MoTe₂", "contact": "Ag", "contact_structure": "fcc", "contact_face": "(100)", "method": "One unstrained sheet on a slab of the contact, relaxed in r²SCAN+rVV10 by our DFT code, with 0.1 eV of Gaussian smearing, from a structure that the learned potential PET-MAD had chosen and relaxed. The Fermi level and the electrostatic potential are from r²SCAN+rVV10 single points in our DFT code. The work of separation is from r²SCAN+rVV10 single points on the whole and its two parts, in our DFT code. The free sheet's HSE06 band edges, from our DFT code, with corrections for spin–orbit coupling and the k-mesh from r²SCAN+rVV10 in VASP 6.6.1 (our patched build), are placed by the electrostatic potential at the sheet's innermost atoms. The values are the cells' weighted mean. The sheet can shift the work function even of this contact's underside, so that is taken from a single point on each bare slab, with the contact's atoms left in place, in r²SCAN+rVV10 in our DFT code. The change in the vacuum level is counted from that bare underside too, so it includes any change that the sheet makes by moving the contact's top atoms.", "check_against_measurements": {"summary": "Against published spectra of 18 monolayers on clean conductors (such as those of Bruix et al.), hole barriers were 0.20 eV off (root mean square, and 0.64 at worst), and the change from one channel to another 0.13 eV off, while three monolayer transistors' electron barriers (Xing et al. and Liu et al.) were 0.16 to 0.63 eV under the calculated ones. The change from one contact to another is much less sure: in those spectra it was 0.23 eV off, no better than predicting no change (0.20), and in devices, mostly of thicker flakes that were calculated as one sheet, it was 0.34 eV off against 0.42, a gain that rests on one laboratory's series, with only 5 of 14 large calculated changes measured at half their size or more. One more measured contact gave no result, as its relaxation didn't settle. A later comparison, with one spectrum each of MoSSe, WSSe, PtTe₂, phosphorene, arsenene and PbI₂ (such as that of Sakano et al.), was worse: their hole barriers were 0.38 eV off (0.73 for phosphorene), and a change of channel 0.41 eV, against 0.73 for predicting none. Beyond those, only the dichalcogenides of Mo and W, PtSe₂, InSe and GaSe were compared. The other properties, the metallic compounds and most of the other contacts weren't.", "properties": {"electron barrier": {"bar": "missed, with an error of 0.23 eV in a change of contact in spectra, against 0.20 for predicting no change, though it met the bar in devices and, over all the spectra, for a change of channel", "least_change_taken_as_resolved": "0.45 eV"}, "hole barrier": {"bar": "missed, with an error of 0.23 eV in a change of contact in spectra, against 0.20 for predicting no change, though it met the bar in devices and, over all the spectra, for a change of channel", "least_change_taken_as_resolved": "0.45 eV"}}, "failed": {"a barrier's change between two contacts, against spectra": "an error in a change of 0.23 eV, against a bar of 0.40 and 0.20 for predicting no change, though it beat that against devices"}}, "limits": "This is an ideal, clean and static contact to an undoped sheet, unlike a metal that is evaporated straight onto one. The free sheet's edges are moved rigidly, which leaves out the contact's screening of the gap and the mixing of their states. Barriers read from transistors can be far lower. Only pure Fe, Co and Ni have spin, and no charge density wave is looked for, though a contact's free top layer can relax into one. A thin slab's work function and the change in its vacuum level swing with its thickness, and the sheet can settle differently on each slab. Here the two slabs' changes are 0.16 eV apart (3.7% of the work function).", "caution": "Some of these results are doubtful; see the notes after them.", "definitions": "The electron barrier is the sheet's conduction edge less the Fermi level, and the hole barrier the Fermi level less its valence edge. The spacing is between the two facing planes of atoms. The work of separation parts the two without letting either relax.", "free_sheet": {"structure": "2H", "lattice_A": [3.539, 3.539], "ionisation_energy_eV": 5.079, "electron_affinity_eV": 3.703}, "values": {"electron_barrier_eV": 0.46, "hole_barrier_eV": 0.916, "work_function_of_slab_underside_eV": 4.256, "vacuum_level_change_on_adding_sheet_eV": -0.103, "rigid_work_of_separation_J_per_m2": 0.768, "spacing_between_outer_planes_A": 2.801}, "cells": [{"contact_thickness": "5 planes", "contact_strains": [0.0024, -0.0079], "area_A2": 173.52, "weight": 0.5, "values": {"electron_barrier_eV": 0.496, "hole_barrier_eV": 0.88, "work_function_of_slab_underside_eV": 4.218, "vacuum_level_change_on_adding_sheet_eV": -0.025, "rigid_work_of_separation_J_per_m2": 0.778, "spacing_between_outer_planes_A": 2.803}, "largest_force_eV_per_A": 0.024, "structure_from_learned_potential": {"cell_A": [[-10.616, 6.129, 0.0], [-12.386, -9.194, 0.0], [0.0, 0.0, 28.672]], "symbols": ["Mo", "Te", "Te", "Mo", "Te", "Te", "Mo", "Te", "Te", "Mo", "Te", "Te", "Mo", "Te", "Te", "Mo", "Te", "Te", "Mo", "Te", "Te", "Mo", "Te", "Te", "Mo", "Te", "Te", "Mo", "Te", "Te", "Mo", "Te", "Te", "Mo", "Te", "Te", "Mo", "Te", "Te", "Mo", "Te", "Te", "Mo", "Te", "Te", "Mo", "Te", "Te", "Ag", "Ag", "Ag", "Ag", "Ag", "Ag", "Ag", "Ag", "Ag", "Ag", "Ag", "Ag", "Ag", "Ag", "Ag", "Ag", "Ag", "Ag", "Ag", "Ag", "Ag", "Ag", "Ag", "Ag", "Ag", "Ag", "Ag", "Ag", "Ag", "Ag", "Ag", "Ag", "Ag", "Ag", "Ag", "Ag", "Ag", "Ag", "Ag", "Ag", "Ag", "Ag", "Ag", "Ag", "Ag", "Ag", "Ag", "Ag", "Ag", "Ag", "Ag", "Ag", "Ag", "Ag", "Ag", "Ag", "Ag", "Ag", "Ag", "Ag", "Ag", "Ag", "Ag", "Ag", "Ag", "Ag", "Ag", "Ag", "Ag", "Ag", "Ag", "Ag", "Ag", "Ag", "Ag", "Ag", "Ag", "Ag", "Ag", "Ag", "Ag", "Ag", "Ag", "Ag", "Ag", "Ag", "Ag", "Ag", "Ag", "Ag", "Ag", "Ag", "Ag", "Ag", "Ag", "Ag", "Ag", "Ag", "Ag", "Ag", "Ag", "Ag", "Ag", "Ag", "Ag"], "positions_A": [[-34.803, -4.86, 19.855], [-34.806, -2.822, 21.663], [-34.798, -2.811, 18.078], [-29.486, -7.91, 19.842], [-29.492, -5.874, 21.638], [-29.49, -5.866, 18.031], [-31.265, -4.848, 19.85], [-31.257, -2.816, 21.66], [-31.271, -2.806, 18.061], [-33.032, -1.79, 19.875], [-33.028, 0.255, 21.672], [-33.029, 0.252, 18.086], [-25.957, -7.918, 19.861], [-25.96, -5.876, 21.656], [-25.941, -5.875, 18.054], [-27.723, -4.85, 19.846], [-27.723, -2.812, 21.64], [-27.73, -2.812, 18.03], [-29.498, -1.786, 19.854], [-29.487, 0.252, 21.656], [-29.501, 0.258, 18.055], [-24.185, -4.852, 19.868], [-24.186, -2.803, 21.653], [-24.182, -2.826, 18.047], [-25.957, -1.794, 19.843], [-25.957, 0.249, 21.636], [-25.963, 0.244, 18.032], [-27.73, 1.276, 19.846], [-27.723, 3.316, 21.645], [-27.72, 3.326, 18.037], [-20.643, -4.85, 19.869], [-20.639, -2.799, 21.655], [-20.643, -2.81, 18.068], [-22.416, -1.783, 19.854], [-22.415, 0.26, 21.644], [-22.419, 0.24, 18.032], [-24.189, 1.266, 19.84], [-24.191, 3.307, 21.642], [-24.188, 3.314, 18.051], [-18.87, -1.781, 19.848], [-18.872, 0.263, 21.639], [-18.871, 0.262, 18.042], [-20.648, 1.282, 19.844], [-20.644, 3.316, 21.648], [-20.65, 3.318, 18.043], [-15.344, -1.788, 19.846], [-15.344, 0.249, 21.648], [-15.324, 0.266, 18.037], [-7.6, -4.985, 15.264], [-10.375, -5.704, 15.273], [-13.143, -6.407, 15.277], [-0.015, 0.001, 15.274], [-2.792, -0.718, 15.28], [-5.568, -1.468, 15.273], [-8.34, -2.206, 15.267], [-11.112, -2.916, 15.267], [-13.891, -3.626, 15.26], [-16.668, -4.364, 15.27], [-3.53, 2.062, 15.27], [-6.303, 1.311, 15.262], [-9.087, 0.579, 15.264], [-11.875, -0.137, 15.255], [-14.661, -0.861, 15.272], [-17.445, -1.615, 15.271], [-20.232, -2.348, 15.256], [-7.066, 4.079, 15.265], [-9.858, 3.356, 15.252], [-12.651, 2.637, 15.278], [-15.436, 1.892, 15.28], [-16.43, 0.146, 13.216], [-19.211, -0.584, 13.216], [-11.375, -7.443, 13.216], [-21.233, -4.086, 13.216], [-11.628, 4.378, 13.216], [-3.792, -2.481, 13.216], [-6.572, -3.211, 13.216], [-9.352, -3.94, 13.216], [-12.133, -4.67, 13.216], [-14.914, -5.4, 13.216], [-1.769, 1.022, 13.216], [-4.55, 0.292, 13.216], [-7.33, -0.438, 13.216], [-10.111, -1.168, 13.216], [-12.891, -1.897, 13.216], [-15.672, -2.627, 13.216], [-18.452, -3.357, 13.216], [-5.308, 3.065, 13.216], [-8.089, 2.335, 13.216], [-10.869, 1.605, 13.216], [-13.65, 0.876, 13.216], [-14.661, -0.876, 11.128], [-17.441, -1.605, 11.128], [-20.222, -2.335, 11.128], [-19.463, -5.108, 11.128], [-9.858, 3.357, 11.128], [-12.638, 2.627, 11.128], [-15.419, 1.897, 11.128], [-7.583, -4.962, 11.128], [-10.364, -5.692, 11.128], [-13.144, -6.421, 11.128], [0.0, 0.0, 11.128], [-2.78, -0.73, 11.128], [-5.561, -1.459, 11.128], [-8.341, -2.189, 11.128], [-11.122, -2.919, 11.128], [-13.902, -3.648, 11.128], [-16.683, -4.378, 11.128], [-3.539, 2.043, 11.128], [-6.319, 1.313, 11.128], [-9.1, 0.584, 11.128], [-11.88, -0.146, 11.128], [-12.891, -1.897, 9.038], [-15.672, -2.627, 9.038], [-18.452, -3.357, 9.038], [-5.308, 3.065, 9.038], [-8.089, 2.335, 9.038], [-10.869, 1.605, 9.038], [-13.65, 0.876, 9.038], [-16.43, 0.146, 9.038], [-19.211, -0.584, 9.038], [-11.375, -7.443, 9.038], [-8.847, 5.108, 9.038], [-11.628, 4.378, 9.038], [-3.792, -2.481, 9.038], [-6.572, -3.211, 9.038], [-9.352, -3.94, 9.038], [-12.133, -4.67, 9.038], [-14.914, -5.4, 9.038], [-1.769, 1.022, 9.038], [-4.55, 0.292, 9.038], [-7.33, -0.438, 9.038], [-10.111, -1.168, 9.038], [-11.122, -2.919, 7.0], [-13.902, -3.648, 7.0], [-16.683, -4.378, 7.0], [-15.924, -7.151, 7.0], [-6.319, 1.313, 7.0], [-9.1, 0.584, 7.0], [-11.88, -0.146, 7.0], [-14.661, -0.876, 7.0], [-17.441, -1.605, 7.0], [-20.222, -2.335, 7.0], [-7.078, 4.086, 7.0], [-9.858, 3.357, 7.0], [-12.638, 2.627, 7.0], [-15.419, 1.897, 7.0], [-7.583, -4.962, 7.0], [-10.364, -5.692, 7.0], [-13.144, -6.421, 7.0], [0.0, 0.0, 7.0], [-2.78, -0.73, 7.0], [-5.561, -1.459, 7.0], [-8.341, -2.189, 7.0]]}, "structure_after_dft": {"cell_A": [[-10.616, 6.129, 0.0], [-12.386, -9.194, 0.0], [0.0, 0.0, 28.672]], "symbols": ["Mo", "Te", "Te", "Mo", "Te", "Te", "Mo", "Te", "Te", "Mo", "Te", "Te", "Mo", "Te", "Te", "Mo", "Te", "Te", "Mo", "Te", "Te", "Mo", "Te", "Te", "Mo", "Te", "Te", "Mo", "Te", "Te", "Mo", "Te", "Te", "Mo", "Te", "Te", "Mo", "Te", "Te", "Mo", "Te", "Te", "Mo", "Te", "Te", "Mo", "Te", "Te", "Ag", "Ag", "Ag", "Ag", "Ag", "Ag", "Ag", "Ag", "Ag", "Ag", "Ag", "Ag", "Ag", "Ag", "Ag", "Ag", "Ag", "Ag", "Ag", "Ag", "Ag", "Ag", "Ag", "Ag", "Ag", "Ag", "Ag", "Ag", "Ag", "Ag", "Ag", "Ag", "Ag", "Ag", "Ag", "Ag", "Ag", "Ag", "Ag", "Ag", "Ag", "Ag", "Ag", "Ag", "Ag", "Ag", "Ag", "Ag", "Ag", "Ag", "Ag", "Ag", "Ag", "Ag", "Ag", "Ag", "Ag", "Ag", "Ag", "Ag", "Ag", "Ag", "Ag", "Ag", "Ag", "Ag", "Ag", "Ag", "Ag", "Ag", "Ag", "Ag", "Ag", "Ag", "Ag", "Ag", "Ag", "Ag", "Ag", "Ag", "Ag", "Ag", "Ag", "Ag", "Ag", "Ag", "Ag", "Ag", "Ag", "Ag", "Ag", "Ag", "Ag", "Ag", "Ag", "Ag", "Ag", "Ag", "Ag", "Ag", "Ag", "Ag", "Ag", "Ag", "Ag"], "positions_A": [[-34.808, -4.864, 19.835], [-34.808, -2.82, 21.631], [-34.808, -2.817, 18.054], [-29.483, -7.908, 19.821], [-29.49, -5.868, 21.611], [-29.483, -5.866, 18.001], [-31.262, -4.852, 19.818], [-31.254, -2.815, 21.617], [-31.283, -2.801, 18.033], [-33.037, -1.79, 19.844], [-33.03, 0.257, 21.635], [-33.033, 0.257, 18.059], [-25.957, -7.922, 19.84], [-25.962, -5.873, 21.626], [-25.934, -5.884, 18.028], [-27.718, -4.853, 19.819], [-27.725, -2.813, 21.611], [-27.722, -2.817, 17.997], [-29.493, -1.79, 19.818], [-29.488, 0.248, 21.617], [-29.508, 0.267, 18.03], [-24.183, -4.854, 19.844], [-24.189, -2.803, 21.624], [-24.173, -2.827, 18.024], [-25.956, -1.8, 19.82], [-25.962, 0.244, 21.611], [-25.962, 0.237, 18.008], [-27.728, 1.273, 19.82], [-27.726, 3.313, 21.617], [-27.724, 3.33, 18.019], [-20.645, -4.846, 19.841], [-20.64, -2.797, 21.626], [-20.642, -2.798, 18.045], [-22.414, -1.784, 19.834], [-22.415, 0.261, 21.619], [-22.418, 0.241, 18.017], [-24.191, 1.26, 19.824], [-24.195, 3.305, 21.619], [-24.195, 3.304, 18.033], [-18.869, -1.777, 19.829], [-18.87, 0.269, 21.614], [-18.867, 0.271, 18.021], [-20.647, 1.282, 19.823], [-20.64, 3.32, 21.617], [-20.661, 3.319, 18.023], [-15.344, -1.793, 19.828], [-15.346, 0.251, 21.622], [-15.322, 0.258, 18.019], [-7.61, -4.991, 15.227], [-10.384, -5.72, 15.223], [-13.148, -6.412, 15.226], [-0.032, -0.006, 15.227], [-2.806, -0.714, 15.224], [-5.579, -1.463, 15.229], [-8.336, -2.219, 15.215], [-11.101, -2.925, 15.223], [-13.888, -3.612, 15.224], [-16.66, -4.357, 15.219], [-3.535, 2.073, 15.229], [-6.292, 1.305, 15.212], [-9.065, 0.565, 15.22], [-11.869, -0.126, 15.218], [-14.658, -0.843, 15.226], [-17.437, -1.616, 15.224], [-20.241, -2.364, 15.22], [-7.051, 4.065, 15.221], [-9.862, 3.349, 15.217], [-12.662, 2.648, 15.228], [-15.44, 1.903, 15.226], [-16.43, 0.146, 13.188], [-19.211, -0.584, 13.188], [-11.375, -7.443, 13.188], [-21.233, -4.086, 13.188], [-11.628, 4.378, 13.188], [-3.792, -2.481, 13.188], [-6.572, -3.211, 13.188], [-9.352, -3.94, 13.188], [-12.133, -4.67, 13.188], [-14.914, -5.4, 13.188], [-1.769, 1.022, 13.188], [-4.55, 0.292, 13.188], [-7.33, -0.438, 13.188], [-10.111, -1.168, 13.188], [-12.891, -1.897, 13.188], [-15.672, -2.627, 13.188], [-18.452, -3.357, 13.188], [-5.308, 3.065, 13.188], [-8.089, 2.335, 13.188], [-10.869, 1.605, 13.188], [-13.65, 0.876, 13.188], [-14.661, -0.876, 11.134], [-17.441, -1.605, 11.134], [-20.222, -2.335, 11.134], [-19.463, -5.108, 11.134], [-9.858, 3.357, 11.134], [-12.638, 2.627, 11.134], [-15.419, 1.897, 11.134], [-7.583, -4.962, 11.134], [-10.364, -5.692, 11.134], [-13.144, -6.421, 11.134], [0.0, 0.0, 11.134], [-2.78, -0.73, 11.134], [-5.561, -1.459, 11.134], [-8.341, -2.189, 11.134], [-11.122, -2.919, 11.134], [-13.902, -3.648, 11.134], [-16.683, -4.378, 11.134], [-3.539, 2.043, 11.134], [-6.319, 1.313, 11.134], [-9.1, 0.584, 11.134], [-11.88, -0.146, 11.134], [-12.891, -1.897, 9.084], [-15.672, -2.627, 9.084], [-18.452, -3.357, 9.084], [-5.308, 3.065, 9.084], [-8.089, 2.335, 9.084], [-10.869, 1.605, 9.084], [-13.65, 0.876, 9.084], [-16.43, 0.146, 9.084], [-19.211, -0.584, 9.084], [-11.375, -7.443, 9.084], [-8.847, 5.108, 9.084], [-11.628, 4.378, 9.084], [-3.792, -2.481, 9.084], [-6.572, -3.211, 9.084], [-9.352, -3.94, 9.084], [-12.133, -4.67, 9.084], [-14.914, -5.4, 9.084], [-1.769, 1.022, 9.084], [-4.55, 0.292, 9.084], [-7.33, -0.438, 9.084], [-10.111, -1.168, 9.084], [-11.122, -2.919, 7.065], [-13.902, -3.648, 7.065], [-16.683, -4.378, 7.065], [-15.924, -7.151, 7.065], [-6.319, 1.313, 7.065], [-9.1, 0.584, 7.065], [-11.88, -0.146, 7.065], [-14.661, -0.876, 7.065], [-17.441, -1.605, 7.065], [-20.222, -2.335, 7.065], [-7.078, 4.086, 7.065], [-9.858, 3.357, 7.065], [-12.638, 2.627, 7.065], [-15.419, 1.897, 7.065], [-7.583, -4.962, 7.065], [-10.364, -5.692, 7.065], [-13.144, -6.421, 7.065], [0.0, 0.0, 7.065], [-2.78, -0.73, 7.065], [-5.561, -1.459, 7.065], [-8.341, -2.189, 7.065]]}}, {"contact_thickness": "6 planes", "contact_strains": [0.0024, -0.0079], "area_A2": 173.52, "weight": 0.5, "values": {"electron_barrier_eV": 0.423, "hole_barrier_eV": 0.953, "work_function_of_slab_underside_eV": 4.293, "vacuum_level_change_on_adding_sheet_eV": -0.182, "rigid_work_of_separation_J_per_m2": 0.758, "spacing_between_outer_planes_A": 2.798}, "largest_force_eV_per_A": 0.004, "structure_from_learned_potential": {"cell_A": [[-10.616, 6.129, 0.0], [-12.386, -9.194, 0.0], [0.0, 0.0, 30.767]], "symbols": ["Mo", "Te", "Te", "Mo", "Te", "Te", "Mo", "Te", "Te", "Mo", "Te", "Te", "Mo", "Te", "Te", "Mo", "Te", "Te", "Mo", "Te", "Te", "Mo", "Te", "Te", "Mo", "Te", "Te", "Mo", "Te", "Te", "Mo", "Te", "Te", "Mo", "Te", "Te", "Mo", "Te", "Te", "Mo", "Te", "Te", "Mo", "Te", "Te", "Mo", "Te", "Te", "Ag", "Ag", "Ag", "Ag", "Ag", "Ag", "Ag", "Ag", "Ag", "Ag", "Ag", "Ag", "Ag", "Ag", "Ag", "Ag", "Ag", "Ag", "Ag", "Ag", "Ag", "Ag", "Ag", "Ag", "Ag", "Ag", "Ag", "Ag", "Ag", "Ag", "Ag", "Ag", "Ag", "Ag", "Ag", "Ag", "Ag", "Ag", "Ag", "Ag", "Ag", "Ag", "Ag", "Ag", "Ag", "Ag", "Ag", "Ag", "Ag", "Ag", "Ag", "Ag", "Ag", "Ag", "Ag", "Ag", "Ag", "Ag", "Ag", "Ag", "Ag", "Ag", "Ag", "Ag", "Ag", "Ag", "Ag", "Ag", "Ag", "Ag", "Ag", "Ag", "Ag", "Ag", "Ag", "Ag", "Ag", "Ag", "Ag", "Ag", "Ag", "Ag", "Ag", "Ag", "Ag", "Ag", "Ag", "Ag", "Ag", "Ag", "Ag", "Ag", "Ag", "Ag", "Ag", "Ag", "Ag", "Ag", "Ag", "Ag", "Ag", "Ag", "Ag", "Ag", "Ag", "Ag", "Ag", "Ag", "Ag", "Ag", "Ag", "Ag", "Ag", "Ag", "Ag", "Ag", "Ag", "Ag", "Ag", "Ag", "Ag", "Ag", "Ag", "Ag", "Ag", "Ag"], "positions_A": [[-34.806, -4.865, 21.949], [-34.809, -2.828, 23.758], [-34.801, -2.816, 20.173], [-29.49, -7.918, 21.937], [-29.495, -5.881, 23.735], [-29.492, -5.872, 20.127], [-31.268, -4.855, 21.946], [-31.26, -2.822, 23.756], [-31.274, -2.812, 20.158], [-33.034, -1.796, 21.971], [-33.031, 0.25, 23.768], [-33.032, 0.246, 20.182], [-25.96, -7.925, 21.956], [-25.963, -5.882, 23.753], [-25.945, -5.881, 20.15], [-27.725, -4.857, 21.944], [-27.726, -2.817, 23.737], [-27.732, -2.819, 20.127], [-29.501, -1.792, 21.951], [-29.49, 0.247, 23.752], [-29.504, 0.252, 20.151], [-24.187, -4.858, 21.964], [-24.188, -2.808, 23.749], [-24.186, -2.832, 20.143], [-25.959, -1.799, 21.939], [-25.959, 0.244, 23.732], [-25.966, 0.238, 20.127], [-27.732, 1.27, 21.941], [-27.726, 3.311, 23.74], [-27.723, 3.319, 20.131], [-20.646, -4.856, 21.964], [-20.642, -2.805, 23.75], [-20.646, -2.816, 20.162], [-22.419, -1.79, 21.948], [-22.417, 0.254, 23.738], [-22.422, 0.234, 20.126], [-24.191, 1.261, 21.934], [-24.194, 3.301, 23.737], [-24.19, 3.308, 20.145], [-18.873, -1.787, 21.942], [-18.876, 0.256, 23.734], [-18.874, 0.256, 20.136], [-20.651, 1.276, 21.938], [-20.648, 3.309, 23.743], [-20.652, 3.312, 20.138], [-15.346, -1.795, 21.94], [-15.347, 0.242, 23.743], [-15.327, 0.26, 20.132], [-7.599, -4.984, 17.358], [-10.374, -5.704, 17.366], [-13.142, -6.408, 17.37], [-0.015, 0.001, 17.368], [-2.792, -0.717, 17.373], [-5.567, -1.467, 17.367], [-8.338, -2.205, 17.36], [-11.111, -2.915, 17.361], [-13.89, -3.627, 17.354], [-16.668, -4.364, 17.364], [-3.529, 2.062, 17.363], [-6.302, 1.31, 17.357], [-9.086, 0.579, 17.359], [-11.874, -0.137, 17.349], [-14.66, -0.86, 17.366], [-17.445, -1.615, 17.365], [-20.231, -2.349, 17.351], [-7.066, 4.078, 17.36], [-9.857, 3.355, 17.347], [-12.65, 2.638, 17.372], [-15.435, 1.892, 17.373], [-16.43, 0.146, 15.31], [-19.211, -0.584, 15.31], [-11.375, -7.443, 15.31], [-21.233, -4.086, 15.31], [-11.628, 4.378, 15.31], [-3.792, -2.481, 15.31], [-6.572, -3.211, 15.31], [-9.352, -3.94, 15.31], [-12.133, -4.67, 15.31], [-14.914, -5.4, 15.31], [-1.769, 1.022, 15.31], [-4.55, 0.292, 15.31], [-7.33, -0.438, 15.31], [-10.111, -1.168, 15.31], [-12.891, -1.897, 15.31], [-15.672, -2.627, 15.31], [-18.452, -3.357, 15.31], [-5.308, 3.065, 15.31], [-8.089, 2.335, 15.31], [-10.869, 1.605, 15.31], [-13.65, 0.876, 15.31], [-14.661, -0.876, 13.22], [-17.441, -1.605, 13.22], [-20.222, -2.335, 13.22], [-19.463, -5.108, 13.22], [-9.858, 3.357, 13.22], [-12.638, 2.627, 13.22], [-15.419, 1.897, 13.22], [-7.583, -4.962, 13.22], [-10.364, -5.692, 13.22], [-13.144, -6.421, 13.22], [0.0, 0.0, 13.22], [-2.78, -0.73, 13.22], [-5.561, -1.459, 13.22], [-8.341, -2.189, 13.22], [-11.122, -2.919, 13.22], [-13.902, -3.648, 13.22], [-16.683, -4.378, 13.22], [-3.539, 2.043, 13.22], [-6.319, 1.313, 13.22], [-9.1, 0.584, 13.22], [-11.88, -0.146, 13.22], [-12.891, -1.897, 11.132], [-15.672, -2.627, 11.132], [-18.452, -3.357, 11.132], [-5.308, 3.065, 11.132], [-8.089, 2.335, 11.132], [-10.869, 1.605, 11.132], [-13.65, 0.876, 11.132], [-16.43, 0.146, 11.132], [-19.211, -0.584, 11.132], [-11.375, -7.443, 11.132], [-8.847, 5.108, 11.132], [-11.628, 4.378, 11.132], [-3.792, -2.481, 11.132], [-6.572, -3.211, 11.132], [-9.352, -3.94, 11.132], [-12.133, -4.67, 11.132], [-14.914, -5.4, 11.132], [-1.769, 1.022, 11.132], [-4.55, 0.292, 11.132], [-7.33, -0.438, 11.132], [-10.111, -1.168, 11.132], [-11.122, -2.919, 9.039], [-13.902, -3.648, 9.039], [-16.683, -4.378, 9.039], [-15.924, -7.151, 9.039], [-6.319, 1.313, 9.039], [-9.1, 0.584, 9.039], [-11.88, -0.146, 9.039], [-14.661, -0.876, 9.039], [-17.441, -1.605, 9.039], [-20.222, -2.335, 9.039], [-7.078, 4.086, 9.039], [-9.858, 3.357, 9.039], [-12.638, 2.627, 9.039], [-15.419, 1.897, 9.039], [-7.583, -4.962, 9.039], [-10.364, -5.692, 9.039], [-13.144, -6.421, 9.039], [0.0, 0.0, 9.039], [-2.78, -0.73, 9.039], [-5.561, -1.459, 9.039], [-8.341, -2.189, 9.039], [-9.352, -3.94, 7.0], [-12.133, -4.67, 7.0], [-14.914, -5.4, 7.0], [-14.155, -8.172, 7.0], [-4.55, 0.292, 7.0], [-7.33, -0.438, 7.0], [-10.111, -1.168, 7.0], [-12.891, -1.897, 7.0], [-15.672, -2.627, 7.0], [-18.452, -3.357, 7.0], [-5.308, 3.065, 7.0], [-8.089, 2.335, 7.0], [-10.869, 1.605, 7.0], [-13.65, 0.876, 7.0], [-16.43, 0.146, 7.0], [-19.211, -0.584, 7.0], [-11.375, -7.443, 7.0], [-8.847, 5.108, 7.0], [-11.628, 4.378, 7.0], [-3.792, -2.481, 7.0], [-6.572, -3.211, 7.0]]}, "structure_after_dft": {"cell_A": [[-10.616, 6.129, 0.0], [-12.386, -9.194, 0.0], [0.0, 0.0, 30.767]], "symbols": ["Mo", "Te", "Te", "Mo", "Te", "Te", "Mo", "Te", "Te", "Mo", "Te", "Te", "Mo", "Te", "Te", "Mo", "Te", "Te", "Mo", "Te", "Te", "Mo", "Te", "Te", "Mo", "Te", "Te", "Mo", "Te", "Te", "Mo", "Te", "Te", "Mo", "Te", "Te", "Mo", "Te", "Te", "Mo", "Te", "Te", "Mo", "Te", "Te", "Mo", "Te", "Te", "Ag", "Ag", "Ag", "Ag", "Ag", "Ag", "Ag", "Ag", "Ag", "Ag", "Ag", "Ag", "Ag", "Ag", "Ag", "Ag", "Ag", "Ag", "Ag", "Ag", "Ag", "Ag", "Ag", "Ag", "Ag", "Ag", "Ag", "Ag", "Ag", "Ag", "Ag", "Ag", "Ag", "Ag", "Ag", "Ag", "Ag", "Ag", "Ag", "Ag", "Ag", "Ag", "Ag", "Ag", "Ag", "Ag", "Ag", "Ag", "Ag", "Ag", "Ag", "Ag", "Ag", "Ag", "Ag", "Ag", "Ag", "Ag", "Ag", "Ag", "Ag", "Ag", "Ag", "Ag", "Ag", "Ag", "Ag", "Ag", "Ag", "Ag", "Ag", "Ag", "Ag", "Ag", "Ag", "Ag", "Ag", "Ag", "Ag", "Ag", "Ag", "Ag", "Ag", "Ag", "Ag", "Ag", "Ag", "Ag", "Ag", "Ag", "Ag", "Ag", "Ag", "Ag", "Ag", "Ag", "Ag", "Ag", "Ag", "Ag", "Ag", "Ag", "Ag", "Ag", "Ag", "Ag", "Ag", "Ag", "Ag", "Ag", "Ag", "Ag", "Ag", "Ag", "Ag", "Ag", "Ag", "Ag", "Ag", "Ag", "Ag", "Ag", "Ag", "Ag", "Ag", "Ag"], "positions_A": [[-34.811, -4.869, 21.912], [-34.808, -2.826, 23.711], [-34.811, -2.824, 20.13], [-29.484, -7.915, 21.897], [-29.492, -5.873, 23.685], [-29.486, -5.872, 20.079], [-31.266, -4.857, 21.892], [-31.257, -2.82, 23.693], [-31.289, -2.805, 20.108], [-33.041, -1.794, 21.92], [-33.031, 0.251, 23.714], [-33.035, 0.252, 20.134], [-25.958, -7.93, 21.917], [-25.962, -5.88, 23.702], [-25.933, -5.892, 20.104], [-27.719, -4.86, 21.893], [-27.728, -2.819, 23.684], [-27.725, -2.823, 20.074], [-29.497, -1.795, 21.891], [-29.49, 0.242, 23.693], [-29.512, 0.265, 20.105], [-24.183, -4.86, 21.92], [-24.189, -2.81, 23.701], [-24.173, -2.834, 20.101], [-25.956, -1.806, 21.894], [-25.965, 0.237, 23.686], [-25.965, 0.231, 20.087], [-27.731, 1.269, 21.895], [-27.728, 3.307, 23.695], [-27.726, 3.326, 20.096], [-20.648, -4.851, 21.917], [-20.641, -2.803, 23.704], [-20.643, -2.803, 20.122], [-22.415, -1.789, 21.911], [-22.416, 0.255, 23.698], [-22.421, 0.236, 20.094], [-24.192, 1.254, 21.9], [-24.197, 3.298, 23.697], [-24.198, 3.297, 20.111], [-18.871, -1.783, 21.906], [-18.872, 0.263, 23.69], [-18.869, 0.266, 20.099], [-20.65, 1.276, 21.899], [-20.642, 3.314, 23.694], [-20.667, 3.313, 20.1], [-15.346, -1.799, 21.905], [-15.347, 0.244, 23.7], [-15.323, 0.251, 20.097], [-7.61, -4.991, 17.308], [-10.382, -5.718, 17.304], [-13.144, -6.412, 17.307], [-0.031, -0.006, 17.31], [-2.801, -0.715, 17.309], [-5.576, -1.463, 17.309], [-8.334, -2.217, 17.295], [-11.099, -2.923, 17.305], [-13.887, -3.61, 17.306], [-16.66, -4.357, 17.3], [-3.534, 2.073, 17.309], [-6.292, 1.307, 17.292], [-9.066, 0.567, 17.302], [-11.87, -0.124, 17.3], [-14.658, -0.843, 17.308], [-17.437, -1.617, 17.306], [-20.242, -2.363, 17.302], [-7.053, 4.066, 17.303], [-9.864, 3.35, 17.298], [-12.66, 2.648, 17.31], [-15.437, 1.901, 17.308], [-16.43, 0.146, 15.275], [-19.211, -0.584, 15.275], [-11.375, -7.443, 15.275], [-21.233, -4.086, 15.275], [-11.628, 4.378, 15.275], [-3.792, -2.481, 15.275], [-6.572, -3.211, 15.275], [-9.352, -3.94, 15.275], [-12.133, -4.67, 15.275], [-14.914, -5.4, 15.275], [-1.769, 1.022, 15.275], [-4.55, 0.292, 15.275], [-7.33, -0.438, 15.275], [-10.111, -1.168, 15.275], [-12.891, -1.897, 15.275], [-15.672, -2.627, 15.275], [-18.452, -3.357, 15.275], [-5.308, 3.065, 15.275], [-8.089, 2.335, 15.275], [-10.869, 1.605, 15.275], [-13.65, 0.876, 15.275], [-14.661, -0.876, 13.216], [-17.441, -1.605, 13.216], [-20.222, -2.335, 13.216], [-19.463, -5.108, 13.216], [-9.858, 3.357, 13.216], [-12.638, 2.627, 13.216], [-15.419, 1.897, 13.216], [-7.583, -4.962, 13.216], [-10.364, -5.692, 13.216], [-13.144, -6.421, 13.216], [0.0, 0.0, 13.216], [-2.78, -0.73, 13.216], [-5.561, -1.459, 13.216], [-8.341, -2.189, 13.216], [-11.122, -2.919, 13.216], [-13.902, -3.648, 13.216], [-16.683, -4.378, 13.216], [-3.539, 2.043, 13.216], [-6.319, 1.313, 13.216], [-9.1, 0.584, 13.216], [-11.88, -0.146, 13.216], [-12.891, -1.897, 11.161], [-15.672, -2.627, 11.161], [-18.452, -3.357, 11.161], [-5.308, 3.065, 11.161], [-8.089, 2.335, 11.161], [-10.869, 1.605, 11.161], [-13.65, 0.876, 11.161], [-16.43, 0.146, 11.161], [-19.211, -0.584, 11.161], [-11.375, -7.443, 11.161], [-8.847, 5.108, 11.161], [-11.628, 4.378, 11.161], [-3.792, -2.481, 11.161], [-6.572, -3.211, 11.161], [-9.352, -3.94, 11.161], [-12.133, -4.67, 11.161], [-14.914, -5.4, 11.161], [-1.769, 1.022, 11.161], [-4.55, 0.292, 11.161], [-7.33, -0.438, 11.161], [-10.111, -1.168, 11.161], [-11.122, -2.919, 9.11], [-13.902, -3.648, 9.11], [-16.683, -4.378, 9.11], [-15.924, -7.151, 9.11], [-6.319, 1.313, 9.11], [-9.1, 0.584, 9.11], [-11.88, -0.146, 9.11], [-14.661, -0.876, 9.11], [-17.441, -1.605, 9.11], [-20.222, -2.335, 9.11], [-7.078, 4.086, 9.11], [-9.858, 3.357, 9.11], [-12.638, 2.627, 9.11], [-15.419, 1.897, 9.11], [-7.583, -4.962, 9.11], [-10.364, -5.692, 9.11], [-13.144, -6.421, 9.11], [0.0, 0.0, 9.11], [-2.78, -0.73, 9.11], [-5.561, -1.459, 9.11], [-8.341, -2.189, 9.11], [-9.352, -3.94, 7.095], [-12.133, -4.67, 7.095], [-14.914, -5.4, 7.095], [-14.155, -8.172, 7.095], [-4.55, 0.292, 7.095], [-7.33, -0.438, 7.095], [-10.111, -1.168, 7.095], [-12.891, -1.897, 7.095], [-15.672, -2.627, 7.095], [-18.452, -3.357, 7.095], [-5.308, 3.065, 7.095], [-8.089, 2.335, 7.095], [-10.869, 1.605, 7.095], [-13.65, 0.876, 7.095], [-16.43, 0.146, 7.095], [-19.211, -0.584, 7.095], [-11.375, -7.443, 7.095], [-8.847, 5.108, 7.095], [-11.628, 4.378, 7.095], [-3.792, -2.481, 7.095], [-6.572, -3.211, 7.095]]}}], "notes_on_the_results": {"notes": ["some of the sheet's atoms lie about a bond's length from the contact's, so mixed states may lie in its gap"]}, "run_times": ["starting structure from the learned potential PET-MAD, 2 runs (153 to 174 atoms): 74 to 92 s each on 16 vCPUs (AMD EPYC).", "r²SCAN+rVV10 relaxation in our DFT code, 2 runs (153 to 174 atoms): 829 to 1,773 s each on 60 vCPUs (AMD EPYC).", "r²SCAN+rVV10 single point in our DFT code, 2 runs (153 to 174 atoms): 502 to 623 s each on 60 vCPUs (AMD EPYC).", "r²SCAN+rVV10 single points on the whole and its two parts in our DFT code, 2 runs (153 to 174 atoms): 308 to 465 s each on 60 vCPUs (AMD EPYC).", "single point in r²SCAN+rVV10, in our DFT code, 2 runs (105 to 126 atoms): 79 to 110 s each on 32 vCPUs (AMD EPYC)."]}